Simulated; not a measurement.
{"series": "A free film of polar orthorhombic (Pca2₁) ZrO2 with (001) faces, 6 layers of cations thick, at its crystal's own lattice", "what_changes": "what cancels the polarisation's bound charge", "about": "These values are gathered from the members' own records, and the series may have further members that aren't given here. A pair of members is compared in the methods that have both. The methods disagree on it if two put it in opposite orders, each by more than any stated margin, and it's otherwise too close to tell if one is within that margin. Signs are counted likewise. A percentage is null where the mean size is within the margin. Agreement between methods doesn't show that they're right.", "quantities": [{"quantity": "the film's energy over the compound's usual crystal, in meV per cation", "methods_and_checks": [{"for": ["nothing"], "about": "Single points, in VASP unless another code is named, on r²SCAN+rVV10 structures that the learned potential PET-MAD searched, at 0 K with static nuclei. One-shot HSE06 is HSE06's energy and levels on r²SCAN+rVV10's orbitals, without self-consistency. r²SCAN+rVV10's bare surface energies, as means over Wulff shapes, against 17 measured on oxides, nearly all by calorimetry on powders: 28% off on average (our mark is 25%), and 7 are too large in size; the changes between them are 79% off (mark 50%), and 37 of 49 go the right way. This missed our marks. The measurements disagree too: monoclinic ZrO2 has 3.45 J/m² by its heat of solution (Radha et al., 2009), and 1.93 by that of adsorbing water (Drazin and Castro, 2015). r²SCAN+rVV10's shifts of the outer atoms, against 18 from diffraction on TiO2, Al2O3, MgO and ZnO: 64% off on average (our mark is 40%), and 12 are too large in size; 16 of 18 have the right sign. This missed our marks. A search with twice the effort, from another seed, found a lower form, by over 0.02 J/m², in 0 of 40 bare films that keep their phase. The largest gain was 0.00 J/m², or 0% of their mean surface energy. The records give the forms so found, but a film with no such start may have missed as much."}, {"for": ["1 × (O²⁻ added on the polarisation's positive face and O²⁻ taken off on its negative one)"], "about": "Single points, in VASP unless another code is named, on r²SCAN+rVV10 structures that the learned potential PET-MAD searched, at 0 K with static nuclei. One-shot HSE06 is HSE06's energy and levels on r²SCAN+rVV10's orbitals, without self-consistency. It hasn't been checked against measurements. A search with twice the effort, from another seed, found a lower form, by over 0.02 J/m², in 3 of 34 films with an ending or moved ions that keep their phase. The largest gain was 0.09 J/m², or 8% of their mean surface energy. The records give the forms so found, but a film with no such start may have missed as much."}], "members": [{"member": "nothing", "note": "It has left its phase, as it was cut, and its middle fits the monoclinic (P2₁/c) crystal.", "r²SCAN+rVV10": 512.9, "r²SCAN": 446.0, "PBEsol": 433.6, "LDA": 511.4, "one-shot HSE06": 416.8, "HSE06": 416.9}, {"member": "1 × (O²⁻ added on the polarisation's positive face and O²⁻ taken off on its negative one)", "note": "It has left its phase, as it was cut, and its middle fits the monoclinic (P2₁/c) crystal.", "r²SCAN+rVV10": 512.9, "r²SCAN": 446.0, "PBEsol": 433.6, "LDA": 511.2, "one-shot HSE06": 416.8, "HSE06": 416.9}], "agreement": {"margin": 3.0, "all methods": {"on_each_member's_sign": {"agree": 2, "disagree": 0}, "on_each_pair's_order": {"agree": 0, "disagree": 0, "too_close_to_tell": 1}}, "r²SCAN against r²SCAN+rVV10": {"on_each_member's_sign": {"agree": 2, "disagree": 0}, "on_each_pair's_order": {"agree": 0, "disagree": 0, "too_close_to_tell": 1}, "mean_difference": -66.9, "mean_absolute_difference_as_percent_of_the_mean_size": 13.0, "mean_absolute_difference_in_changes_between_members_as_percent_of_their_mean_size": null}, "PBEsol against r²SCAN+rVV10": {"on_each_member's_sign": {"agree": 2, "disagree": 0}, "on_each_pair's_order": {"agree": 0, "disagree": 0, "too_close_to_tell": 1}, "mean_difference": -79.3, "mean_absolute_difference_as_percent_of_the_mean_size": 15.5, "mean_absolute_difference_in_changes_between_members_as_percent_of_their_mean_size": null}, "LDA against r²SCAN+rVV10": {"on_each_member's_sign": {"agree": 2, "disagree": 0}, "on_each_pair's_order": {"agree": 0, "disagree": 0, "too_close_to_tell": 1}, "mean_difference": -1.6, "mean_absolute_difference_as_percent_of_the_mean_size": 0.3, "mean_absolute_difference_in_changes_between_members_as_percent_of_their_mean_size": null}, "one-shot HSE06 against r²SCAN+rVV10": {"on_each_member's_sign": {"agree": 2, "disagree": 0}, "on_each_pair's_order": {"agree": 0, "disagree": 0, "too_close_to_tell": 1}, "mean_difference": -96.1, "mean_absolute_difference_as_percent_of_the_mean_size": 18.7, "mean_absolute_difference_in_changes_between_members_as_percent_of_their_mean_size": null}, "HSE06 against r²SCAN+rVV10": {"on_each_member's_sign": {"agree": 2, "disagree": 0}, "on_each_pair's_order": {"agree": 0, "disagree": 0, "too_close_to_tell": 1}, "mean_difference": -96.0, "mean_absolute_difference_as_percent_of_the_mean_size": 18.7, "mean_absolute_difference_in_changes_between_members_as_percent_of_their_mean_size": null}}}, {"quantity": "the film's gap, in eV", "methods_and_checks": [{"for": ["nothing"], "about": "Single points, in VASP unless another code is named, on r²SCAN+rVV10 structures that the learned potential PET-MAD searched, at 0 K with static nuclei. One-shot HSE06 is HSE06's energy and levels on r²SCAN+rVV10's orbitals, without self-consistency. The crystals' ionisation energies in HSE06, one-shot or self-consistent, against 9 from photoemission on oxides and GaN: 7% off on average (our mark is 10%), and 3 are too large in size; the changes between them are 71% off (mark 50%), and 24 of 27 go the right way. This missed our marks. A search with twice the effort, from another seed, found a lower form, by over 0.02 J/m², in 0 of 40 bare films that keep their phase. The largest gain was 0.00 J/m², or 0% of their mean surface energy. The records give the forms so found, but a film with no such start may have missed as much. One-shot gaps are wider than self-consistent ones by 10% in TiO2, 32% in CeO2, and within 5% of them in our other compounds that had both."}, {"for": ["1 × (Cl⁻ added on the polarisation's positive face and H⁺ added on its negative one)", "1 × (F⁻ added on the polarisation's positive face and H⁺ added on its negative one)", "1 × (NH2⁻ added on the polarisation's positive face and H⁺ added on its negative one)", "1 × (O replaced by N on the polarisation's positive face and H⁺ added on its negative one)", "1 × (OH⁻ added on the polarisation's positive face and H⁺ added on its negative one)", "2 × (OH⁻ added on the polarisation's positive face and H⁺ added on its negative one)"], "about": "Single points, in VASP unless another code is named, on r²SCAN+rVV10 structures that the learned potential PET-MAD searched, at 0 K with static nuclei. One-shot HSE06 is HSE06's energy and levels on r²SCAN+rVV10's orbitals, without self-consistency. The crystals' ionisation energies in HSE06, one-shot or self-consistent, against 9 from photoemission on oxides and GaN: 7% off on average (our mark is 10%), and 3 are too large in size; the changes between them are 71% off (mark 50%), and 24 of 27 go the right way. This missed our marks. A search with twice the effort, from another seed, found a lower form, by over 0.02 J/m², in 3 of 34 films with an ending or moved ions that keep their phase. The largest gain was 0.09 J/m², or 8% of their mean surface energy. The records give the forms so found, but a film with no such start may have missed as much. With hydrogen on the faces, the levels depend on which of several nearly tied arrangements is lowest. In 33 of our first 94 watered films with several forms, those within 0.1 eV of each other differed by over 0.5 eV in the vacuum's step, and by up to 1.9 eV, or 30% of an ionisation energy. One-shot gaps are wider than self-consistent ones by 10% in TiO2, 32% in CeO2, and within 5% of them in our other compounds that had both."}, {"for": ["1 × (F⁻ added on the polarisation's positive face and O replaced by F on its negative one)", "1 × (O replaced by N on the polarisation's positive face and O replaced by F on its negative one)", "1 × (O²⁻ added on the polarisation's positive face and O²⁻ taken off on its negative one)", "2 × (F⁻ added on the polarisation's positive face and O replaced by F on its negative one)"], "about": "Single points, in VASP unless another code is named, on r²SCAN+rVV10 structures that the learned potential PET-MAD searched, at 0 K with static nuclei. One-shot HSE06 is HSE06's energy and levels on r²SCAN+rVV10's orbitals, without self-consistency. The crystals' ionisation energies in HSE06, one-shot or self-consistent, against 9 from photoemission on oxides and GaN: 7% off on average (our mark is 10%), and 3 are too large in size; the changes between them are 71% off (mark 50%), and 24 of 27 go the right way. This missed our marks. A search with twice the effort, from another seed, found a lower form, by over 0.02 J/m², in 3 of 34 films with an ending or moved ions that keep their phase. The largest gain was 0.09 J/m², or 8% of their mean surface energy. The records give the forms so found, but a film with no such start may have missed as much. One-shot gaps are wider than self-consistent ones by 10% in TiO2, 32% in CeO2, and within 5% of them in our other compounds that had both."}], "members": [{"member": "nothing", "note": "It has left its phase, as it was cut, and its middle fits the monoclinic (P2₁/c) crystal.", "r²SCAN+rVV10": 3.98, "one-shot HSE06": 5.18, "HSE06": 5.06}, {"member": "1 × (Cl⁻ added on the polarisation's positive face and H⁺ added on its negative one)", "r²SCAN+rVV10": 3.3, "one-shot HSE06": 4.53, "HSE06": 4.47}, {"member": "1 × (F⁻ added on the polarisation's positive face and H⁺ added on its negative one)", "r²SCAN+rVV10": 3.52, "one-shot HSE06": 4.76, "HSE06": 4.71}, {"member": "1 × (F⁻ added on the polarisation's positive face and O replaced by F on its negative one)", "r²SCAN+rVV10": 3.53, "one-shot HSE06": 4.77, "HSE06": 4.73}, {"member": "1 × (NH2⁻ added on the polarisation's positive face and H⁺ added on its negative one)", "r²SCAN+rVV10": 3.46, "one-shot HSE06": 4.69, "HSE06": 4.64}, {"member": "1 × (O replaced by N on the polarisation's positive face and H⁺ added on its negative one)", "r²SCAN+rVV10": 3.37, "one-shot HSE06": 4.37, "HSE06": 4.3}, {"member": "1 × (O replaced by N on the polarisation's positive face and O replaced by F on its negative one)", "r²SCAN+rVV10": 3.37, "one-shot HSE06": 4.37, "HSE06": 4.3}, {"member": "1 × (OH⁻ added on the polarisation's positive face and H⁺ added on its negative one)", "r²SCAN+rVV10": 3.63, "one-shot HSE06": 4.89, "HSE06": 4.85}, {"member": "1 × (O²⁻ added on the polarisation's positive face and O²⁻ taken off on its negative one)", "note": "It has left its phase, as it was cut, and its middle fits the monoclinic (P2₁/c) crystal.", "r²SCAN+rVV10": 3.98, "one-shot HSE06": 5.18, "HSE06": 5.06}, {"member": "2 × (F⁻ added on the polarisation's positive face and O replaced by F on its negative one)", "note": "It has left its phase, as it was cut, and its middle fits the monoclinic (P2₁/c) crystal.", "r²SCAN+rVV10": 4.15, "one-shot HSE06": 5.34, "HSE06": 5.24}, {"member": "2 × (OH⁻ added on the polarisation's positive face and H⁺ added on its negative one)", "note": "It has left its phase, as it was cut, and its middle fits the monoclinic (P2₁/c) crystal.", "r²SCAN+rVV10": 4.26, "one-shot HSE06": 5.46, "HSE06": 5.36}], "agreement": {"margin": 0.05, "all methods": {"on_each_member's_sign": {"agree": 11, "disagree": 0}, "on_each_pair's_order": {"agree": 50, "disagree": 2, "too_close_to_tell": 3}}, "one-shot HSE06 against r²SCAN+rVV10": {"on_each_member's_sign": {"agree": 11, "disagree": 0}, "on_each_pair's_order": {"agree": 50, "disagree": 2, "too_close_to_tell": 3}, "mean_difference": 1.18, "mean_absolute_difference_as_percent_of_the_mean_size": 32.0, "mean_absolute_difference_in_changes_between_members_as_percent_of_their_mean_size": 22.9}, "HSE06 against r²SCAN+rVV10": {"on_each_member's_sign": {"agree": 11, "disagree": 0}, "on_each_pair's_order": {"agree": 50, "disagree": 2, "too_close_to_tell": 3}, "mean_difference": 1.11, "mean_absolute_difference_as_percent_of_the_mean_size": 30.0, "mean_absolute_difference_in_changes_between_members_as_percent_of_their_mean_size": 28.8}}}, {"quantity": "the crystal's ionisation energy through the film's faces, as their mean, in eV", "methods_and_checks": [{"for": ["nothing"], "about": "Single points, in VASP unless another code is named, on r²SCAN+rVV10 structures that the learned potential PET-MAD searched, at 0 K with static nuclei. One-shot HSE06 is HSE06's energy and levels on r²SCAN+rVV10's orbitals, without self-consistency. The crystals' ionisation energies in HSE06, one-shot or self-consistent, against 9 from photoemission on oxides and GaN: 7% off on average (our mark is 10%), and 3 are too large in size; the changes between them are 71% off (mark 50%), and 24 of 27 go the right way. This missed our marks. A search with twice the effort, from another seed, found a lower form, by over 0.02 J/m², in 0 of 40 bare films that keep their phase. The largest gain was 0.00 J/m², or 0% of their mean surface energy. The records give the forms so found, but a film with no such start may have missed as much. One-shot gaps are wider than self-consistent ones by 10% in TiO2, 32% in CeO2, and within 5% of them in our other compounds that had both."}, {"for": ["1 × (Cl⁻ added on the polarisation's positive face and H⁺ added on its negative one)", "1 × (F⁻ added on the polarisation's positive face and H⁺ added on its negative one)", "1 × (NH2⁻ added on the polarisation's positive face and H⁺ added on its negative one)", "1 × (O replaced by N on the polarisation's positive face and H⁺ added on its negative one)", "1 × (OH⁻ added on the polarisation's positive face and H⁺ added on its negative one)", "2 × (OH⁻ added on the polarisation's positive face and H⁺ added on its negative one)"], "about": "Single points, in VASP unless another code is named, on r²SCAN+rVV10 structures that the learned potential PET-MAD searched, at 0 K with static nuclei. One-shot HSE06 is HSE06's energy and levels on r²SCAN+rVV10's orbitals, without self-consistency. The crystals' ionisation energies in HSE06, one-shot or self-consistent, against 9 from photoemission on oxides and GaN: 7% off on average (our mark is 10%), and 3 are too large in size; the changes between them are 71% off (mark 50%), and 24 of 27 go the right way. This missed our marks. A search with twice the effort, from another seed, found a lower form, by over 0.02 J/m², in 3 of 34 films with an ending or moved ions that keep their phase. The largest gain was 0.09 J/m², or 8% of their mean surface energy. The records give the forms so found, but a film with no such start may have missed as much. With hydrogen on the faces, the levels depend on which of several nearly tied arrangements is lowest. In 33 of our first 94 watered films with several forms, those within 0.1 eV of each other differed by over 0.5 eV in the vacuum's step, and by up to 1.9 eV, or 30% of an ionisation energy. One-shot gaps are wider than self-consistent ones by 10% in TiO2, 32% in CeO2, and within 5% of them in our other compounds that had both."}, {"for": ["1 × (F⁻ added on the polarisation's positive face and O replaced by F on its negative one)", "1 × (O replaced by N on the polarisation's positive face and O replaced by F on its negative one)", "1 × (O²⁻ added on the polarisation's positive face and O²⁻ taken off on its negative one)", "2 × (F⁻ added on the polarisation's positive face and O replaced by F on its negative one)"], "about": "Single points, in VASP unless another code is named, on r²SCAN+rVV10 structures that the learned potential PET-MAD searched, at 0 K with static nuclei. One-shot HSE06 is HSE06's energy and levels on r²SCAN+rVV10's orbitals, without self-consistency. The crystals' ionisation energies in HSE06, one-shot or self-consistent, against 9 from photoemission on oxides and GaN: 7% off on average (our mark is 10%), and 3 are too large in size; the changes between them are 71% off (mark 50%), and 24 of 27 go the right way. This missed our marks. A search with twice the effort, from another seed, found a lower form, by over 0.02 J/m², in 3 of 34 films with an ending or moved ions that keep their phase. The largest gain was 0.09 J/m², or 8% of their mean surface energy. The records give the forms so found, but a film with no such start may have missed as much. One-shot gaps are wider than self-consistent ones by 10% in TiO2, 32% in CeO2, and within 5% of them in our other compounds that had both."}], "members": [{"member": "nothing", "note": "It has left its phase, as it was cut, and its middle fits the monoclinic (P2₁/c) crystal."}, {"member": "1 × (Cl⁻ added on the polarisation's positive face and H⁺ added on its negative one)", "r²SCAN+rVV10": 7.02, "one-shot HSE06": 7.76, "HSE06": 7.72}, {"member": "1 × (F⁻ added on the polarisation's positive face and H⁺ added on its negative one)", "r²SCAN+rVV10": 6.7, "one-shot HSE06": 7.45, "HSE06": 7.42}, {"member": "1 × (F⁻ added on the polarisation's positive face and O replaced by F on its negative one)", "r²SCAN+rVV10": 7.13, "one-shot HSE06": 7.88, "HSE06": 7.85}, {"member": "1 × (NH2⁻ added on the polarisation's positive face and H⁺ added on its negative one)", "r²SCAN+rVV10": 6.15, "one-shot HSE06": 6.9, "HSE06": 6.85}, {"member": "1 × (O replaced by N on the polarisation's positive face and H⁺ added on its negative one)", "r²SCAN+rVV10": 7.44, "one-shot HSE06": 8.19, "HSE06": 8.21}, {"member": "1 × (O replaced by N on the polarisation's positive face and O replaced by F on its negative one)", "r²SCAN+rVV10": 7.87, "one-shot HSE06": 8.61, "HSE06": 8.63}, {"member": "1 × (OH⁻ added on the polarisation's positive face and H⁺ added on its negative one)", "r²SCAN+rVV10": 6.79, "one-shot HSE06": 7.54, "HSE06": 7.5}, {"member": "1 × (O²⁻ added on the polarisation's positive face and O²⁻ taken off on its negative one)", "note": "It has left its phase, as it was cut, and its middle fits the monoclinic (P2₁/c) crystal."}, {"member": "2 × (F⁻ added on the polarisation's positive face and O replaced by F on its negative one)", "note": "It has left its phase, as it was cut, and its middle fits the monoclinic (P2₁/c) crystal."}, {"member": "2 × (OH⁻ added on the polarisation's positive face and H⁺ added on its negative one)", "note": "It has left its phase, as it was cut, and its middle fits the monoclinic (P2₁/c) crystal."}], "agreement": {"margin": 0.05, "all methods": {"on_each_member's_sign": {"agree": 7, "disagree": 0}, "on_each_pair's_order": {"agree": 21, "disagree": 0}}, "one-shot HSE06 against r²SCAN+rVV10": {"on_each_member's_sign": {"agree": 7, "disagree": 0}, "on_each_pair's_order": {"agree": 21, "disagree": 0}, "mean_difference": 0.747, "mean_absolute_difference_as_percent_of_the_mean_size": 10.7, "mean_absolute_difference_in_changes_between_members_as_percent_of_their_mean_size": 0.7}, "HSE06 against r²SCAN+rVV10": {"on_each_member's_sign": {"agree": 7, "disagree": 0}, "on_each_pair's_order": {"agree": 21, "disagree": 0}, "mean_difference": 0.726, "mean_absolute_difference_as_percent_of_the_mean_size": 10.3, "mean_absolute_difference_in_changes_between_members_as_percent_of_their_mean_size": 4.9}}}, {"quantity": "the mean surface stress, in N/m", "methods_and_checks": [{"for": ["nothing"], "about": "Single points, in VASP unless another code is named, on r²SCAN+rVV10 structures that the learned potential PET-MAD searched, at 0 K with static nuclei. One-shot HSE06 is HSE06's energy and levels on r²SCAN+rVV10's orbitals, without self-consistency. It hasn't been checked against measurements. A search with twice the effort, from another seed, found a lower form, by over 0.02 J/m², in 0 of 40 bare films that keep their phase. The largest gain was 0.00 J/m², or 0% of their mean surface energy. The records give the forms so found, but a film with no such start may have missed as much."}, {"for": ["1 × (Cl⁻ added on the polarisation's positive face and H⁺ added on its negative one)", "1 × (F⁻ added on the polarisation's positive face and H⁺ added on its negative one)", "1 × (F⁻ added on the polarisation's positive face and O replaced by F on its negative one)", "1 × (NH2⁻ added on the polarisation's positive face and H⁺ added on its negative one)", "1 × (O replaced by N on the polarisation's positive face and H⁺ added on its negative one)", "1 × (O replaced by N on the polarisation's positive face and O replaced by F on its negative one)", "1 × (OH⁻ added on the polarisation's positive face and H⁺ added on its negative one)", "1 × (O²⁻ added on the polarisation's positive face and O²⁻ taken off on its negative one)", "2 × (F⁻ added on the polarisation's positive face and O replaced by F on its negative one)", "2 × (OH⁻ added on the polarisation's positive face and H⁺ added on its negative one)"], "about": "Single points, in VASP unless another code is named, on r²SCAN+rVV10 structures that the learned potential PET-MAD searched, at 0 K with static nuclei. One-shot HSE06 is HSE06's energy and levels on r²SCAN+rVV10's orbitals, without self-consistency. It hasn't been checked against measurements. A search with twice the effort, from another seed, found a lower form, by over 0.02 J/m², in 3 of 34 films with an ending or moved ions that keep their phase. The largest gain was 0.09 J/m², or 8% of their mean surface energy. The records give the forms so found, but a film with no such start may have missed as much."}], "members": [{"member": "nothing", "note": "It has left its phase, as it was cut, and its middle fits the monoclinic (P2₁/c) crystal."}, {"member": "1 × (Cl⁻ added on the polarisation's positive face and H⁺ added on its negative one)", "r²SCAN+rVV10": -0.29}, {"member": "1 × (F⁻ added on the polarisation's positive face and H⁺ added on its negative one)", "r²SCAN+rVV10": 0.51}, {"member": "1 × (F⁻ added on the polarisation's positive face and O replaced by F on its negative one)", "r²SCAN+rVV10": 0.74}, {"member": "1 × (NH2⁻ added on the polarisation's positive face and H⁺ added on its negative one)", "r²SCAN+rVV10": 0.45}, {"member": "1 × (O replaced by N on the polarisation's positive face and H⁺ added on its negative one)", "r²SCAN+rVV10": -0.94}, {"member": "1 × (O replaced by N on the polarisation's positive face and O replaced by F on its negative one)", "r²SCAN+rVV10": -0.73}, {"member": "1 × (OH⁻ added on the polarisation's positive face and H⁺ added on its negative one)", "r²SCAN+rVV10": 0.79}, {"member": "1 × (O²⁻ added on the polarisation's positive face and O²⁻ taken off on its negative one)", "note": "It has left its phase, as it was cut, and its middle fits the monoclinic (P2₁/c) crystal."}, {"member": "2 × (F⁻ added on the polarisation's positive face and O replaced by F on its negative one)", "note": "It has left its phase, as it was cut, and its middle fits the monoclinic (P2₁/c) crystal."}, {"member": "2 × (OH⁻ added on the polarisation's positive face and H⁺ added on its negative one)", "note": "It has left its phase, as it was cut, and its middle fits the monoclinic (P2₁/c) crystal."}]}, {"quantity": "the vacuum's level beside the polarisation's negative face, over that beside its positive one, in eV", "methods_and_checks": [{"for": ["nothing"], "about": "Single points, in VASP unless another code is named, on r²SCAN+rVV10 structures that the learned potential PET-MAD searched, at 0 K with static nuclei. One-shot HSE06 is HSE06's energy and levels on r²SCAN+rVV10's orbitals, without self-consistency. It hasn't been checked against measurements. A search with twice the effort, from another seed, found a lower form, by over 0.02 J/m², in 0 of 40 bare films that keep their phase. The largest gain was 0.00 J/m², or 0% of their mean surface energy. The records give the forms so found, but a film with no such start may have missed as much."}, {"for": ["1 × (Cl⁻ added on the polarisation's positive face and H⁺ added on its negative one)", "1 × (F⁻ added on the polarisation's positive face and H⁺ added on its negative one)", "1 × (NH2⁻ added on the polarisation's positive face and H⁺ added on its negative one)", "1 × (O replaced by N on the polarisation's positive face and H⁺ added on its negative one)", "1 × (OH⁻ added on the polarisation's positive face and H⁺ added on its negative one)", "2 × (OH⁻ added on the polarisation's positive face and H⁺ added on its negative one)"], "about": "Single points, in VASP unless another code is named, on r²SCAN+rVV10 structures that the learned potential PET-MAD searched, at 0 K with static nuclei. One-shot HSE06 is HSE06's energy and levels on r²SCAN+rVV10's orbitals, without self-consistency. It hasn't been checked against measurements. A search with twice the effort, from another seed, found a lower form, by over 0.02 J/m², in 3 of 34 films with an ending or moved ions that keep their phase. The largest gain was 0.09 J/m², or 8% of their mean surface energy. The records give the forms so found, but a film with no such start may have missed as much. With hydrogen on the faces, the levels depend on which of several nearly tied arrangements is lowest. In 33 of our first 94 watered films with several forms, those within 0.1 eV of each other differed by over 0.5 eV in the vacuum's step, and by up to 1.9 eV, or 30% of an ionisation energy."}, {"for": ["1 × (F⁻ added on the polarisation's positive face and O replaced by F on its negative one)", "1 × (O replaced by N on the polarisation's positive face and O replaced by F on its negative one)", "1 × (O²⁻ added on the polarisation's positive face and O²⁻ taken off on its negative one)", "2 × (F⁻ added on the polarisation's positive face and O replaced by F on its negative one)"], "about": "Single points, in VASP unless another code is named, on r²SCAN+rVV10 structures that the learned potential PET-MAD searched, at 0 K with static nuclei. One-shot HSE06 is HSE06's energy and levels on r²SCAN+rVV10's orbitals, without self-consistency. It hasn't been checked against measurements. A search with twice the effort, from another seed, found a lower form, by over 0.02 J/m², in 3 of 34 films with an ending or moved ions that keep their phase. The largest gain was 0.09 J/m², or 8% of their mean surface energy. The records give the forms so found, but a film with no such start may have missed as much."}], "members": [{"member": "nothing", "note": "It has left its phase, as it was cut, and its middle fits the monoclinic (P2₁/c) crystal.", "r²SCAN+rVV10": 0.0, "r²SCAN": 0.0, "PBEsol": 0.0, "LDA": 0.0}, {"member": "1 × (Cl⁻ added on the polarisation's positive face and H⁺ added on its negative one)", "r²SCAN+rVV10": -0.3, "r²SCAN": -0.31, "PBEsol": -0.31, "LDA": -0.27}, {"member": "1 × (F⁻ added on the polarisation's positive face and H⁺ added on its negative one)", "r²SCAN+rVV10": 0.24, "r²SCAN": 0.23, "PBEsol": 0.19, "LDA": 0.17}, {"member": "1 × (F⁻ added on the polarisation's positive face and O replaced by F on its negative one)", "r²SCAN+rVV10": 1.08, "r²SCAN": 1.08, "PBEsol": 1.02, "LDA": 1.03}, {"member": "1 × (NH2⁻ added on the polarisation's positive face and H⁺ added on its negative one)", "r²SCAN+rVV10": 1.36, "r²SCAN": 1.35, "PBEsol": 1.31, "LDA": 1.35}, {"member": "1 × (O replaced by N on the polarisation's positive face and H⁺ added on its negative one)", "r²SCAN+rVV10": -1.32, "r²SCAN": -1.33, "PBEsol": -1.23, "LDA": -1.26}, {"member": "1 × (O replaced by N on the polarisation's positive face and O replaced by F on its negative one)", "r²SCAN+rVV10": -0.48, "r²SCAN": -0.48, "PBEsol": -0.41, "LDA": -0.41}, {"member": "1 × (OH⁻ added on the polarisation's positive face and H⁺ added on its negative one)", "r²SCAN+rVV10": 0.04, "r²SCAN": 0.04, "PBEsol": 0.01, "LDA": 0.01}, {"member": "1 × (O²⁻ added on the polarisation's positive face and O²⁻ taken off on its negative one)", "note": "It has left its phase, as it was cut, and its middle fits the monoclinic (P2₁/c) crystal.", "r²SCAN+rVV10": 0.0, "r²SCAN": 0.0, "PBEsol": 0.0, "LDA": 0.0}, {"member": "2 × (F⁻ added on the polarisation's positive face and O replaced by F on its negative one)", "note": "It has left its phase, as it was cut, and its middle fits the monoclinic (P2₁/c) crystal.", "r²SCAN+rVV10": 0.0, "r²SCAN": 0.0, "PBEsol": 0.0, "LDA": 0.0}, {"member": "2 × (OH⁻ added on the polarisation's positive face and H⁺ added on its negative one)", "note": "It has left its phase, as it was cut, and its middle fits the monoclinic (P2₁/c) crystal.", "r²SCAN+rVV10": 0.0, "r²SCAN": 0.0, "PBEsol": 0.0, "LDA": 0.0}], "agreement": {"margin": 0.05, "all methods": {"on_each_member's_sign": {"agree": 6, "disagree": 0, "too_close_to_tell": 5}, "on_each_pair's_order": {"agree": 45, "disagree": 0, "too_close_to_tell": 10}}, "r²SCAN against r²SCAN+rVV10": {"on_each_member's_sign": {"agree": 6, "disagree": 0, "too_close_to_tell": 5}, "on_each_pair's_order": {"agree": 45, "disagree": 0, "too_close_to_tell": 10}, "mean_difference": -0.00364, "mean_absolute_difference_as_percent_of_the_mean_size": 0.8, "mean_absolute_difference_in_changes_between_members_as_percent_of_their_mean_size": 0.7}, "PBEsol against r²SCAN+rVV10": {"on_each_member's_sign": {"agree": 6, "disagree": 0, "too_close_to_tell": 5}, "on_each_pair's_order": {"agree": 45, "disagree": 0, "too_close_to_tell": 10}, "mean_difference": -0.00364, "mean_absolute_difference_as_percent_of_the_mean_size": 7.5, "mean_absolute_difference_in_changes_between_members_as_percent_of_their_mean_size": 6.8}, "LDA against r²SCAN+rVV10": {"on_each_member's_sign": {"agree": 6, "disagree": 0, "too_close_to_tell": 5}, "on_each_pair's_order": {"agree": 45, "disagree": 0, "too_close_to_tell": 10}, "mean_difference": 0.0, "mean_absolute_difference_as_percent_of_the_mean_size": 6.6, "mean_absolute_difference_in_changes_between_members_as_percent_of_their_mean_size": 6.3}}}, {"quantity": "the polar shift in the film's middle, as a percentage of the crystal's", "methods_and_checks": [{"for": ["nothing"], "about": "Single points, in VASP unless another code is named, on r²SCAN+rVV10 structures that the learned potential PET-MAD searched, at 0 K with static nuclei. One-shot HSE06 is HSE06's energy and levels on r²SCAN+rVV10's orbitals, without self-consistency. It hasn't been checked against measurements. A search with twice the effort, from another seed, found a lower form, by over 0.02 J/m², in 0 of 40 bare films that keep their phase. The largest gain was 0.00 J/m², or 0% of their mean surface energy. The records give the forms so found, but a film with no such start may have missed as much."}, {"for": ["1 × (Cl⁻ added on the polarisation's positive face and H⁺ added on its negative one)", "1 × (F⁻ added on the polarisation's positive face and H⁺ added on its negative one)", "1 × (NH2⁻ added on the polarisation's positive face and H⁺ added on its negative one)", "1 × (O replaced by N on the polarisation's positive face and H⁺ added on its negative one)", "1 × (OH⁻ added on the polarisation's positive face and H⁺ added on its negative one)", "2 × (OH⁻ added on the polarisation's positive face and H⁺ added on its negative one)"], "about": "Single points, in VASP unless another code is named, on r²SCAN+rVV10 structures that the learned potential PET-MAD searched, at 0 K with static nuclei. One-shot HSE06 is HSE06's energy and levels on r²SCAN+rVV10's orbitals, without self-consistency. It hasn't been checked against measurements. A search with twice the effort, from another seed, found a lower form, by over 0.02 J/m², in 3 of 34 films with an ending or moved ions that keep their phase. The largest gain was 0.09 J/m², or 8% of their mean surface energy. The records give the forms so found, but a film with no such start may have missed as much. With hydrogen on the faces, the levels depend on which of several nearly tied arrangements is lowest. In 33 of our first 94 watered films with several forms, those within 0.1 eV of each other differed by over 0.5 eV in the vacuum's step, and by up to 1.9 eV, or 30% of an ionisation energy."}, {"for": ["1 × (F⁻ added on the polarisation's positive face and O replaced by F on its negative one)", "1 × (O replaced by N on the polarisation's positive face and O replaced by F on its negative one)", "1 × (O²⁻ added on the polarisation's positive face and O²⁻ taken off on its negative one)", "2 × (F⁻ added on the polarisation's positive face and O replaced by F on its negative one)"], "about": "Single points, in VASP unless another code is named, on r²SCAN+rVV10 structures that the learned potential PET-MAD searched, at 0 K with static nuclei. One-shot HSE06 is HSE06's energy and levels on r²SCAN+rVV10's orbitals, without self-consistency. It hasn't been checked against measurements. A search with twice the effort, from another seed, found a lower form, by over 0.02 J/m², in 3 of 34 films with an ending or moved ions that keep their phase. The largest gain was 0.09 J/m², or 8% of their mean surface energy. The records give the forms so found, but a film with no such start may have missed as much."}], "members": [{"member": "nothing", "note": "It has left its phase, as it was cut, and its middle fits the monoclinic (P2₁/c) crystal."}, {"member": "1 × (Cl⁻ added on the polarisation's positive face and H⁺ added on its negative one)", "r²SCAN+rVV10": 112.0}, {"member": "1 × (F⁻ added on the polarisation's positive face and H⁺ added on its negative one)", "r²SCAN+rVV10": 111.0}, {"member": "1 × (F⁻ added on the polarisation's positive face and O replaced by F on its negative one)", "r²SCAN+rVV10": 111.0}, {"member": "1 × (NH2⁻ added on the polarisation's positive face and H⁺ added on its negative one)", "r²SCAN+rVV10": 112.0}, {"member": "1 × (O replaced by N on the polarisation's positive face and H⁺ added on its negative one)", "r²SCAN+rVV10": 108.0}, {"member": "1 × (O replaced by N on the polarisation's positive face and O replaced by F on its negative one)", "r²SCAN+rVV10": 108.0}, {"member": "1 × (OH⁻ added on the polarisation's positive face and H⁺ added on its negative one)", "r²SCAN+rVV10": 111.0}, {"member": "1 × (O²⁻ added on the polarisation's positive face and O²⁻ taken off on its negative one)", "note": "It has left its phase, as it was cut, and its middle fits the monoclinic (P2₁/c) crystal."}, {"member": "2 × (F⁻ added on the polarisation's positive face and O replaced by F on its negative one)", "note": "It has left its phase, as it was cut, and its middle fits the monoclinic (P2₁/c) crystal."}, {"member": "2 × (OH⁻ added on the polarisation's positive face and H⁺ added on its negative one)", "note": "It has left its phase, as it was cut, and its middle fits the monoclinic (P2₁/c) crystal."}]}, {"quantity": "the film's energy over the compound's usual crystal, against free HF and H2O at 0 K, in meV per cation", "methods_and_checks": ["Single points, in VASP unless another code is named, on r²SCAN+rVV10 structures that the learned potential PET-MAD searched, at 0 K with static nuclei. One-shot HSE06 is HSE06's energy and levels on r²SCAN+rVV10's orbitals, without self-consistency. It hasn't been checked against measurements. A search with twice the effort, from another seed, found a lower form, by over 0.02 J/m², in 3 of 34 films with an ending or moved ions that keep their phase. The largest gain was 0.09 J/m², or 8% of their mean surface energy. The records give the forms so found, but a film with no such start may have missed as much."], "members": [{"member": "1 × (F⁻ added on the polarisation's positive face and O replaced by F on its negative one)", "r²SCAN+rVV10": 366.3, "r²SCAN": 325.4, "PBEsol": 320.2, "LDA": 346.2, "one-shot HSE06": 324.8, "HSE06": 324.5}, {"member": "2 × (F⁻ added on the polarisation's positive face and O replaced by F on its negative one)", "note": "It has left its phase, as it was cut, and its middle fits the monoclinic (P2₁/c) crystal.", "r²SCAN+rVV10": 21.6, "r²SCAN": -26.0, "PBEsol": -4.7, "LDA": 5.7, "one-shot HSE06": -22.0, "HSE06": -22.3}], "agreement": {"margin": 3.0, "all methods": {"on_each_member's_sign": {"agree": 1, "disagree": 1}, "on_each_pair's_order": {"agree": 1, "disagree": 0}}, "r²SCAN against r²SCAN+rVV10": {"on_each_member's_sign": {"agree": 1, "disagree": 1}, "on_each_pair's_order": {"agree": 1, "disagree": 0}, "mean_difference": -44.3, "mean_absolute_difference_as_percent_of_the_mean_size": 22.8, "mean_absolute_difference_in_changes_between_members_as_percent_of_their_mean_size": 1.9}, "PBEsol against r²SCAN+rVV10": {"on_each_member's_sign": {"agree": 1, "disagree": 1}, "on_each_pair's_order": {"agree": 1, "disagree": 0}, "mean_difference": -36.2, "mean_absolute_difference_as_percent_of_the_mean_size": 18.7, "mean_absolute_difference_in_changes_between_members_as_percent_of_their_mean_size": 5.7}, "LDA against r²SCAN+rVV10": {"on_each_member's_sign": {"agree": 2, "disagree": 0}, "on_each_pair's_order": {"agree": 1, "disagree": 0}, "mean_difference": -18.0, "mean_absolute_difference_as_percent_of_the_mean_size": 9.3, "mean_absolute_difference_in_changes_between_members_as_percent_of_their_mean_size": 1.2}, "one-shot HSE06 against r²SCAN+rVV10": {"on_each_member's_sign": {"agree": 1, "disagree": 1}, "on_each_pair's_order": {"agree": 1, "disagree": 0}, "mean_difference": -42.5, "mean_absolute_difference_as_percent_of_the_mean_size": 21.9, "mean_absolute_difference_in_changes_between_members_as_percent_of_their_mean_size": 0.6}, "HSE06 against r²SCAN+rVV10": {"on_each_member's_sign": {"agree": 1, "disagree": 1}, "on_each_pair's_order": {"agree": 1, "disagree": 0}, "mean_difference": -42.9, "mean_absolute_difference_as_percent_of_the_mean_size": 22.1, "mean_absolute_difference_in_changes_between_members_as_percent_of_their_mean_size": 0.6}}}, {"quantity": "the film's energy over the compound's usual crystal, against free H2O at 0 K, in meV per cation", "methods_and_checks": ["Single points, in VASP unless another code is named, on r²SCAN+rVV10 structures that the learned potential PET-MAD searched, at 0 K with static nuclei. One-shot HSE06 is HSE06's energy and levels on r²SCAN+rVV10's orbitals, without self-consistency. It hasn't been checked against measurements. A search with twice the effort, from another seed, found a lower form, by over 0.02 J/m², in 3 of 34 films with an ending or moved ions that keep their phase. The largest gain was 0.09 J/m², or 8% of their mean surface energy. The records give the forms so found, but a film with no such start may have missed as much."], "members": [{"member": "1 × (OH⁻ added on the polarisation's positive face and H⁺ added on its negative one)", "r²SCAN+rVV10": 427.4, "r²SCAN": 391.9, "PBEsol": 371.4, "LDA": 388.1, "one-shot HSE06": 388.9, "HSE06": 388.7}, {"member": "2 × (OH⁻ added on the polarisation's positive face and H⁺ added on its negative one)", "note": "It has left its phase, as it was cut, and its middle fits the monoclinic (P2₁/c) crystal.", "r²SCAN+rVV10": 159.0, "r²SCAN": 122.7, "PBEsol": 110.8, "LDA": 100.3, "one-shot HSE06": 122.8, "HSE06": 122.0}], "agreement": {"margin": 3.0, "all methods": {"on_each_member's_sign": {"agree": 2, "disagree": 0}, "on_each_pair's_order": {"agree": 1, "disagree": 0}}, "r²SCAN against r²SCAN+rVV10": {"on_each_member's_sign": {"agree": 2, "disagree": 0}, "on_each_pair's_order": {"agree": 1, "disagree": 0}, "mean_difference": -35.9, "mean_absolute_difference_as_percent_of_the_mean_size": 12.2, "mean_absolute_difference_in_changes_between_members_as_percent_of_their_mean_size": 0.3}, "PBEsol against r²SCAN+rVV10": {"on_each_member's_sign": {"agree": 2, "disagree": 0}, "on_each_pair's_order": {"agree": 1, "disagree": 0}, "mean_difference": -52.1, "mean_absolute_difference_as_percent_of_the_mean_size": 17.8, "mean_absolute_difference_in_changes_between_members_as_percent_of_their_mean_size": 2.9}, "LDA against r²SCAN+rVV10": {"on_each_member's_sign": {"agree": 2, "disagree": 0}, "on_each_pair's_order": {"agree": 1, "disagree": 0}, "mean_difference": -49.0, "mean_absolute_difference_as_percent_of_the_mean_size": 16.7, "mean_absolute_difference_in_changes_between_members_as_percent_of_their_mean_size": 7.2}, "one-shot HSE06 against r²SCAN+rVV10": {"on_each_member's_sign": {"agree": 2, "disagree": 0}, "on_each_pair's_order": {"agree": 1, "disagree": 0}, "mean_difference": -37.4, "mean_absolute_difference_as_percent_of_the_mean_size": 12.7, "mean_absolute_difference_in_changes_between_members_as_percent_of_their_mean_size": 0.9}, "HSE06 against r²SCAN+rVV10": {"on_each_member's_sign": {"agree": 2, "disagree": 0}, "on_each_pair's_order": {"agree": 1, "disagree": 0}, "mean_difference": -37.8, "mean_absolute_difference_as_percent_of_the_mean_size": 12.9, "mean_absolute_difference_in_changes_between_members_as_percent_of_their_mean_size": 0.6}}}]}